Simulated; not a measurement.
{"formula": "Sb2Se3", "space_group": "Pnma", "property": "point defect", "of": {"defect": "F on Se's site", "site": ["Se", "4c", 0.2403, 0.25, 0.2336]}, "method": {"name": "r²SCAN+rVV10 supercell at one k-point, searched from several starting structures in PBEsol, corrected for its size, and set against HSE06's band edges", "program": "VASP 6.6.1, with our DFT code for the band edges and the permittivity, and pydefect 0.10.1 for the correction"}, "notes": ["Charges from +1 to −1 were calculated, in a supercell of 60 atoms whose images lie 11.5 Å apart. There, at one mean-value k-point, away from Γ, VASP relaxed 13 defect structures with PBEsol, and then, with r²SCAN+rVV10, the best at each charge that the defect held. A relaxation stops, often at its first step in the second functional, once it is predicted to gain under 4 meV more in the first or 8 meV in the second, and that gain is counted. One that runs out of steps may have up to 50 meV left. The size correction (after Kumagai and Oba) uses a static permittivity of 11.5 to 16.3 by axis. Of three sites it is on the one that is lowest at a charge of +1, by 0.38 and 0.40 eV in PBEsol. Its other charges were started only there, and on another site its levels may differ.", "F₂ is taken as no richer than at 1000 K and 1 bar, and all else is at 0 K.", "Only the nearest neighbours are listed, so longer bonds may be left out.", "The remaining notes are on the crystal's structure and ground state.", "A crystal with this formula and space group has been made, but this one began from another, predicted structure, and needn't have the same arrangement of atoms.", "Without spin–orbit coupling, a narrow gap in r²SCAN+rVV10 of a compound of Sb, Te, Hg or Tl can be too wide as well as too narrow."], "caution": "Some of these results are doubtful; see the notes after them.", "values": {"host_band_gap_eV": 0.89, "stable_charges": [1, -1], "transition_levels": [{"charges": "+1/-1", "above_valence_band_eV": 0.55, "below_conduction_band_eV": 0.33}], "formation_energy_with_fermi_level_at_valence_band_top_eV": {"+1": 0.3, "0": 1.05, "-1": 1.4}, "formation_energy_with_fermi_level_in_mid_gap_eV": 0.74, "growth_for_these_energies": {"favours_the_defect": "most", "chemical_potentials_from_elements_at_0_K_eV": {"F": -3.28, "Se": -0.26}, "in_equilibrium_with": ["the phases into which the crystal would decompose, in its place", "solid SbSe₂ (structure by analogy)", "solid Sb₈Se₉ (structure by analogy)", "solid SbF₃ from the Materials Project"]}, "capture_of_a_carrier": {"charge_before": 0, "captures": "electron", "zero_phonon_line_eV": 0.54, "relaxation_energy_eV": 0.79, "mean_phonon_energy_meV": null, "huang_rhys_factor": null, "classical_barrier_to_nonradiative_capture_eV": null, "emission_peak_if_radiative_eV": null, "emission_width_at_300_K_eV": null}}, "structure": {"cell": {"a": 12.557, "b": 3.818, "c": 12.446}, "sites": [["Sb", "4c", 0.0339, 0.25, 0.2383], ["Sb", "4c", 0.2453, 0.25, 0.442], ["Se", "4c", 0.1109, 0.25, 0.961], ["Se", "4c", 0.2403, 0.25, 0.2336], ["Se", "4c", 0.485, 0.25, 0.8837]], "relaxed_in": "r²SCAN+rVV10", "starting_structure": "a calculated one from the Alexandria database"}, "ground_state": {"method": "r²SCAN+rVV10", "program": "our DFT code", "energy_above_hull_meV_per_atom": 67, "magnetic_order": "none"}, "notes_on_the_results": {"notes": ["The perfect crystal gains by a distortion that a defect or a carrier set off in another calculation, so it is probably unstable at 0 K, and these numbers are for the undistorted form.", "Aligned by the mean electrostatic potential, HSE06's valence-band top lies 0.15 eV below r²SCAN+rVV10's, and its conduction-band bottom 0.17 eV above r²SCAN+rVV10's, whose gap is 0.56 eV with the supercell's settings. These values leave out spin–orbit coupling, which narrows the ground state's gap by 0.07 eV. Unless it is said below, a deep level stays put while those edges move, so its depth changes by that edge's shift.", "The level (+1/−1) takes more than one electron at once (negative U), and there the charge 0 lies 0.20 eV higher.", "At a charge of +1, it has 2 Sb at 1.99 to 2.54 Å, where Se had 2 Sb at 2.59 Å, and lies 1.2 Å off the site, and one Sb atom has moved 1.1 Å away from the defect's site. At a charge of −1, it has 2 Sb at 2.18 to 2.37 Å, where Se had 2 Sb at 2.59 Å (of which 1 Sb is now 3.59 Å away), and lies 1.1 Å off the site, and one Sb atom has moved 1.7 Å towards the defect's site.", "These energies put the crystal 17 meV per atom above its competing phases of other formulas, which is within the functional's error, so it is taken as level with them, which narrows the chemical potentials' range or fixes them.", "At a charge of 0 the defect can capture an electron from the conduction-band bottom, which frees 0.54 eV. The atoms then rearrange, by 20.6 amu^½ Å in mass-weighted distance, and give 0.79 eV to phonons, which is more than that, so it gives off no light. Of that relaxation, 0.03 eV is the correction for the cell's size, mostly for the ions' polarisation beyond it. The motion and its forces are only those within the cell. An atom moves by 1.5 Å or more, so that distance is too long if a like site lies nearer. By the forces that set off that motion, the phonons' mean energy is 9 meV, and so the Huang–Rhys factor is 86. The two states' parabolas cross 0.02 eV up, which is the classical barrier to capture without light. Any error in HSE06's gap passes into these energies. This capture is at the level (0/−1), 0.35 eV above the valence-band top and 0.54 eV below the conduction-band bottom. That isn't among the levels above, since the state at a charge of 0 misses being stable by 0.20 eV where it comes nearest. In that state, with one unpaired electron and 45% of the atoms' spin on one Sb, it has 1 Sb at 1.96 Å, where Se had 2 Sb at 2.59 Å (of which 1 Sb is now 2.87 Å away), and lies 1.2 Å off the site, and one Sb atom has moved 1.4 Å away from the defect's site. One pair of parabolas doesn't describe so long a move, so the phonons' energy, the Huang–Rhys factor and the barrier can't be trusted. In our tests in GaN, this method's emission peaks were 0.15 to 0.9 eV too low.", "The remaining notes are on the crystal's structure and ground state.", "The crystal lies 67 meV per atom above another structure of this formula, a measured one (COD 1537807) in space group Pnma too but with its atoms arranged differently."], "on_the_method": {"known_error": "Twenty donors' levels were 0.15 eV from measured ones on average, but the seven deeper than 0.1 eV were 0.4 off and the worst 1.4; formation energies were 0.5 eV off for Schottky and Frenkel pairs, nearly all in halides, and a like calculation of neutral oxygen vacancies was 0.8 eV off."}}, "run_times": {"this_property": ["Our DFT code, r²SCAN single point (20 atoms, 20 k-points): 20 s on 4 vCPUs (AMD EPYC).", "Our DFT code, r²SCAN single point (20 atoms, 90 k-points): 13 s on 16 vCPUs (AMD EPYC).", "Our DFT code, r²SCAN single point with band energies (20 atoms, 40 k-points, bands at 74 k-points): 32 s on 16 vCPUs (AMD EPYC).", "Our DFT code, r²SCAN single point with band energies, 2 runs (20 atoms, bands at 4 k-points): 17 s (32 k-points) and 30 s (40 k-points) on 4 vCPUs (AMD EPYC).", "Our DFT code, HSE06 single point with band energies (20 atoms, 32 k-points, bands at 1 k-point): 3.0 min on 32 vCPUs (AMD EPYC).", "Our DFT code, r²SCAN DFPT Γ-point phonons, permittivity and Born charges with their ground state (20 atoms, 90 k-points, further k-points of its own for the field's response): 4.6 min on 16 vCPUs (Intel Xeon).", "pydefect, finite-size charge corrections, 13 runs: 2 to 3 s each on 4 vCPUs (Intel Xeon), summing to 28 s.", "Its runs, timed or not, include those on the perfect crystal, and any on an element, but not those behind its hull of competing phases."]}}